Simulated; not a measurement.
{"formula": "Ba3NiRu2O9", "space_group": "P6_3/mmc", "property": "dielectric response", "method": {"name": "r²SCAN+U (U = 2.4 eV on Ni) finite displacements for the vibrations and the Born charges, by forces and Berry phases, and PBEsol+U (U = 6.2 eV on Ni and 3.5 eV on Ru) perturbation theory for the electronic permittivity, at 0 K, in its magnetic order and averaged over that order's domains", "program": "dft", "known_error": "In our tests on magnetic insulators, nearly all with a U, PBEsol's electronic permittivity on its own structures was typically 17% above the measured one (17 crystals, whose mean errors ran from 5 to 40%), and in CrN, where it stood in as it does here, both permittivities were about 35% above those of one measured film, but no tested crystal had a moment on a 4d or 5d metal."}, "notes": ["The indices and the reflectance, at normal incidence, hold well below the gap and above the vibrations, and the polarisability is by Clausius and Mossotti's relation. A single permittivity is a mean over directions, and the single index and the reflectance follow from the mean electronic permittivity. The principal indices are listed lowest first, and the birefringence is their spread.", "Tensors have x along a and y in the plane of a and b, and a Born tensor is that of the atom at its site's listed position, with a row for each direction of the field. An element's sites are numbered in the structure's order.", "The listed frequencies are harmonic, at Γ and transverse, with each degenerate set given once. Stability away from Γ wasn't calculated.", "The remaining notes are on the crystal's structure and ground state.", "A non-collinear magnetic order, of which none was calculated, may be lower.", "r²SCAN+U can choose the wrong magnetic order, or give one to a crystal that really has none."], "caution": "Some of these results are doubtful; see the notes after them.", "structure": {"cell": {"a": 5.757, "c": 14.155}, "sites": [["Ba", "2b", 0, 0, 0.25], ["Ba", "4f", "1/3", "2/3", 0.0889], ["Ni", "2a", 0, 0, 0], ["Ru", "4f", "1/3", "2/3", 0.6538], ["O", "6h", 0.5163, 0.0326, 0.25], ["O", "12k", 0.1708, 0.3416, 0.5832]], "relaxed_in": "r²SCAN+U (U = 2.4 eV on Ni)", "starting_structure": "a calculated one from the Materials Project"}, "values": {"static_permittivity": 19.2, "electronic_permittivity": 6.45, "ionic_permittivity": 12.7, "refractive_index": 2.54, "principal_refractive_indices": [2.429, 2.429, 2.75], "birefringence": 0.321, "reflectance_below_the_gap": 0.189, "electronic_polarisability_Å3_per_formula_unit": 31.3, "static_permittivity_tensor": [[16.8, 0, 0], [0, 16.8, 0], [0, 0, 24.0]], "electronic_permittivity_tensor": [[5.9, 0, 0], [0, 5.9, 0], [0, 0, 7.56]], "born_charges_e": [{"site": "Ba1", "mean": 2.7, "tensor": [[3.11, 0, 0], [0, 3.11, 0], [0, 0, 1.89]]}, {"site": "Ba2", "mean": 2.96, "tensor": [[2.88, 0, 0], [0, 2.88, 0], [0, 0, 3.12]]}, {"site": "Ni", "mean": 3.15, "tensor": [[3.14, 0, 0], [0, 3.14, 0], [0, 0, 3.15]]}, {"site": "Ru", "mean": 4.62, "tensor": [[3.93, 0, 0], [0, 3.93, 0], [0, 0, 6.02]]}, {"site": "O1", "mean": -2.22, "tensor": [[-1.28, 0, 0], [0, -2.54, 0], [0, 0, -2.85]]}, {"site": "O2", "mean": -2.39, "tensor": [[-1.54, 0, 0], [0, -3.18, -0.92], [0, -1.27, -2.46]]}], "infrared_active_frequencies_cm-1": [97, 109, 111, 132, 211, 220, 225, 307, 324, 393, 496, 500, 630, 664], "permittivity_that_each_adds": [0.81, 0.01, 1.73, 3.86, 0.24, 0.99, 1.45, 0.26, 1.07, 0.22, 0.71, 0.43, 0.79, 0.17], "other_optical_frequencies_cm-1": [60, 63, 82, 86, 97, 99, 101, 115, 117, 124, 132, 141, 152, 165, 173, 174, 180, 216, 222, 243, 253, 257, 267, 269, 272, 300, 332, 334, 360, 369, 372, 389, 421, 425, 500, 570, 583, 587, 589, 593, 620, 713, 746, 749], "highest_polar_longitudinal_frequency_cm-1": 708}, "ground_state": {"method": "r²SCAN+U", "program": "dft", "energy_above_hull_meV_per_atom": 0, "magnetic_order": "antiferromagnetic"}, "notes_on_the_results": {"notes": ["Perturbation theory here doesn't take r²SCAN with spin, so the electronic permittivity is PBEsol+U's, on the same structure. HSE06 gave no electronic permittivity. One of its runs stopped before its end. So PBEsol stood in for HSE06, with a U of 6.2 eV on Ni and 3.5 eV on Ru. In our tests PBEsol+U's value was 8 to 34% above HSE06's in seven magnets, and 81% in one with a narrow gap, so it doesn't compare well with another crystal's in HSE06.", "Of the 12.7 that the ions add to the mean permittivity, 3.86 comes from the vibration at 132 cm⁻¹ (kinetic energy 50% Ba, 24% Ru and 19% O), 1.73 from that at 111 cm⁻¹ (53% Ba, 27% Ru and 16% O) and 1.45 from that at 225 cm⁻¹ (57% O and 42% Ni). The lowest vibration that adds 0.1 or more is at 97 cm⁻¹ (94% Ba), and adds 0.81. The polar vibrations' mean frequency, weighted by what each adds and taken over inverse squares, is 156 cm⁻¹.", "The lowest optical vibration's kinetic energy is 55% Ba, 20% O, 15% Ru and 10% Ni, and the highest one's 95% O.", "With so narrow a gap the electronic permittivity can be far off.", "The structure's symmetry forbids piezoelectricity.", "A comparison in PBEsol, with a U of 6.2 eV on Ni and 3.5 eV on Ru, on the crystal relaxed again, gave no result. One of its runs stopped before its end. That relaxation, and any run in PBEsol with phonons or Berry phases, count in this record's times, but not in its values.", "The remaining notes are on the crystal's structure and ground state.", "In its magnetic order, a distortion shifts atoms by up to 0.05 Å, which is averaged out in the structure that is given.", "The crystal has moments on Ru, which has no U, and in our tests on such compounds the gap in r²SCAN+U was typically a third of HSE06's.", "The ground state leaves out spin–orbit coupling, which is strong on Ru, and can change or remove the moments, and with them the order and any gap."]}, "run_times": {"this_property": ["r²SCAN+U finite-difference Γ-point phonons with their ground state (60 atoms, 36 k-points, spin-polarised): 3.6 h on 16 vCPUs (AMD EPYC).", "r²SCAN+U single point with Berry-phase polarisation, 31 runs (60 atoms, 84 k-points, spin-polarised): 13 to 36 min each on 32 vCPUs (AMD EPYC), summing to 10 h.", "HSE06 single point (60 atoms, 12 k-points, spin-polarised): 2.8 min on 16 vCPUs (AMD EPYC).", "HSE06 DFPT permittivity and Born charges with their ground state, unfinished (60 atoms, 12 k-points, spin-polarised): 10 h on 32 vCPUs (AMD EPYC).", "PBEsol+U single point (60 atoms, 12 k-points, spin-polarised): 59 s on 4 vCPUs (AMD EPYC).", "PBEsol+U single point, 2 runs (60 atoms, 48 k-points, spin-polarised): 41 to 43 s each on 16 vCPUs (AMD EPYC).", "PBEsol+U single point with band energies, 4 runs (60 atoms, 48 k-points, spin-polarised): from 63 s (bands at 22 k-points) to 90 s (bands at 40 k-points) on 16 vCPUs (AMD EPYC), summing to 5.3 min.", "PBEsol+U DFPT permittivity and Born charges with their ground state (60 atoms, 36 k-points, 144-point k-mesh for the field's response in a reduced basis, spin-polarised): 52 min on 32 vCPUs (Intel Xeon).", "PBEsol+U relaxation (60 atoms, 12 k-points, spin-polarised, 7 steps): 37 s on 16 vCPUs (AMD EPYC).", "PBEsol+U DFPT Γ-point phonons, permittivity and Born charges with their ground state, unfinished (60 atoms, 36 k-points, spin-polarised): 2.5 h on 32 vCPUs (AMD EPYC).", "Together these used 816 vCPU-hours."]}}